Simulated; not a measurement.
{"formula": "AgAlTe2", "space_group": "I-42d", "property": "the band gap in LAK, TASK, mTASK or HLE17, semilocal stand-ins for a hybrid", "method": {"name": "a meta-GGA made for gaps, starting from the crystal as relaxed in r²SCAN+rVV10", "program": "VASP 6.6.1", "settings": {"functional": "LAK"}, "run_in": "LAK", "in_general": "Each meta-GGA is self-consistent on the ground state's structure and magnetic order, without spin–orbit coupling. In our tests against measured gaps, mean errors for s–p semiconductors and wide-gap insulators were: TASK +0.1 and −0.5 eV, mTASK +0.4 and +0.5, LAK −0.2 and −2.4, HLE17 −0.3 and −1.7, and r²SCAN −0.6 and −2.5. All were low for oxides with empty d shells, and TASK averaged −0.7 in oxides and fluorides. VASP gives the levels, and our own scripts find the band edges. Any check in GPAW calls Libxc through a wrapper of our own for LAK and HLE17, and makes some of its PAW files afresh."}, "structure": {"cell": {"a": 6.344, "c": 12.019}, "sites": [["Ag", "4a", 0, 0, 0], ["Al", "4b", 0, 0, 0.5], ["Te", "8d", 0.2706, 0.25, 0.125]], "relaxed_in": "r²SCAN+rVV10", "starting_structure": "a measured one from the Crystallography Open Database"}, "values": {"band_gap_in_LAK_in_eV": 1.98, "excess_of_the_least_direct_gap_over_the_band_gap_in_LAK_in_eV": 0}, "notes_on_the_results": {"notes": ["Band gap in LAK, by VASP, on the structure that r²SCAN+rVV10 gave: 1.98 eV, direct, at Γ.", "Band gap in r²SCAN+rVV10 itself, by our DFT code in the ground state: 1.71 eV, direct, at Γ."]}, "run_times": {"this_calculation": ["VASP, LAK ground state and band-edge search (8 atoms, 36 k-points): 3.9 min on 16 vCPUs (AMD EPYC)."]}}